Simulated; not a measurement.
{"formula": "WTeSe", "space_group": "P-3m1", "property": "lattice thermal conductivity", "of": {"temperature_K": 600}, "method": {"name": "the phonons' Boltzmann equation with three-phonon, four-phonon and isotope scattering, and wave-like tunnelling between branches, on forces from r²SCAN+rVV10", "program": "The DFT code, phono3py 4.13 and FourPhonon 1.3, with our own scripts for the force constants", "known_error": "In our test of r²SCAN+rVV10 near 300 K on 14 crystals of layers or chains, and none of molecules, it was typically a factor of 1.4 from the measured value, and mostly too high."}, "notes": ["Te and Se are ordered here on sites with like surroundings, over which a real sample may mix them at random. The conductivity is the ordered model's. Scattering by disorder is left out, so the disordered alloy's may be several times lower, above all where it mixes unlike masses.", "The conductivity is a mean over directions, for the perfect lattice as it is at 0 K, whether or not that survives to this temperature.", "The force constants were fitted to the forces in 90 randomly displaced supercells, with Born charges found by perturbation theory with r²SCAN.", "Across weak bonds the value is the least sure: in three layered crystals, other random supercells moved it by 11 to 24%, and the ratio of the best direction to the worst by up to 37%.", "The strongest bonds set the cubic forces' share, which says little of a loosely held atom.", "The carriers' medians are weighted by the heat that each mode carries, and that of the free path needn't be the product of the other two. These medians follow whichever modes still carry the heat, so more scattering can raise them.", "The carriers' speed along a direction is only its part that way, and the figures that name no direction are of the mean.", "Branches are counted from the lowest at each wavevector.", "The phonons' mesh has 675 wavevectors, and a listed mode's share of the heat is that of all its equivalent wavevectors together. The modes nearest Γ also stand for the longer waves that the mesh misses, so their shares, and those of the lowest frequencies, depend on the mesh.", "Tunnelling between branches is in the conductivity, and is left out of the shares of the heat and of the medians.", "The grains' walls are taken to scatter every phonon. The values by axis within one grain include tunnelling.", "An element's sites are numbered in the order in which the structure lists them.", "Wavevectors q are in the reciprocal axes of the conventional cell.", "The values leave out spin–orbit coupling.", "The remaining notes are on the crystal's structure and ground state.", "Without spin–orbit coupling, a narrow gap in r²SCAN+rVV10 of a compound of Sb, Te, Hg or Tl can be too wide as well as too narrow.", "With spin–orbit coupling a gap in r²SCAN+rVV10 is usually too narrow, so it needn't be nearer the real one than the gap without."], "caution": "Some of these results are doubtful; see the notes after them.", "structure": {"cell": {"a": 3.412, "c": 27.419}, "sites": [["W", "2d", "1/3", "2/3", 0.1181], ["W", "2d", "1/3", "2/3", 0.632], ["Te", "2d", "1/3", "2/3", 0.3005], ["Te", "2d", "1/3", "2/3", 0.4355], ["Se", "2d", "1/3", "2/3", 0.8225], ["Se", "2d", "1/3", "2/3", 0.9412]], "relaxed_in": "r²SCAN+rVV10", "starting_structure": "a calculated one from the Alexandria database"}, "values": {"conductivity_W_per_m_K": 12, "conductivity_by_axis_W_per_m_K": {"a": 18, "b": 18, "c": 0.63}, "isotopically_pure_conductivity_W_per_m_K": 13, "conductivity_in_100_nm_grains_W_per_m_K": 7.3, "conductivity_by_axis_within_one_100_nm_grain_W_per_m_K": {"a": 11, "b": 11, "c": 0.28}, "frequency_below_which_heat_is_carried_in_100_nm_grains_cm-1": {"50%": 70, "90%": 107}, "percent_of_heat_by_the_lowest_three_branches_in_100_nm_grains": 23, "lattice_thermal_diffusivity_mm2_per_s": 7.0, "isochoric_heat_capacity_MJ_per_m3_K": 1.77, "heat_carriers": {"median_free_path_nm": 57, "median_speed_km_per_s": 2.2, "median_lifetime_ps": 23, "percent_of_heat_capacity_that_carries_half_the_heat": 3.4}, "heat_carriers_along_the_best_direction": {"median_speed_km_per_s": 1.9, "median_lifetime_ps": 23, "percent_of_heat_capacity_that_carries_half_the_heat": 2.4}, "heat_carriers_along_the_worst_direction": {"median_speed_km_per_s": 1.3, "median_lifetime_ps": 98, "percent_of_heat_capacity_that_carries_half_the_heat": 0.03}, "frequency_below_which_heat_is_carried_cm-1": {"50%": 61, "90%": 99}, "percent_of_heat_by_frequency_cm-1": {"0 to 20": 3, "20 to 40": 27, "40 to 60": 18, "60 to 80": 26, "80 to 100": 16, "100 to 120": 5, "over 120": 4}, "percent_of_heat_by_branch": {"1": 8, "2": 7, "3": 8, "4": 7, "5": 6, "6": 5, "7 to 36": 59}, "modes_that_carry_the_most_heat": [{"branch": 8, "at": "q = (1/15, 0, 0)", "equivalent_wavevectors": 6, "frequency_cm-1": 32, "speed_km_per_s": 4.0, "lifetime_ps": 64, "percent_of_heat": 2.5}, {"branch": 8, "at": "q = (1/15, 0, 1/3)", "equivalent_wavevectors": 6, "frequency_cm-1": 33, "speed_km_per_s": 3.9, "lifetime_ps": 64, "percent_of_heat": 2.0}, {"branch": 8, "at": "q = (0, 1/15, 1/3)", "equivalent_wavevectors": 6, "frequency_cm-1": 33, "speed_km_per_s": 3.9, "lifetime_ps": 62, "percent_of_heat": 1.9}, {"branch": 12, "at": "q = (1/15, 1/15, 1/3)", "equivalent_wavevectors": 12, "frequency_cm-1": 57, "speed_km_per_s": 3.4, "lifetime_ps": 33, "percent_of_heat": 1.1}, {"branch": 9, "at": "q = (1/15, 1/15, 1/3)", "equivalent_wavevectors": 12, "frequency_cm-1": 53, "speed_km_per_s": 3.4, "lifetime_ps": 29, "percent_of_heat": 1.1}, {"branch": 2, "at": "q = (1/15, 0, 0)", "equivalent_wavevectors": 6, "frequency_cm-1": 21, "speed_km_per_s": 2.7, "lifetime_ps": 69, "percent_of_heat": 1.1}, {"branch": 11, "at": "q = (1/15, 1/15, 1/3)", "equivalent_wavevectors": 12, "frequency_cm-1": 56, "speed_km_per_s": 3.5, "lifetime_ps": 30, "percent_of_heat": 1.1}, {"branch": 1, "at": "q = (1/15, 0, 0)", "equivalent_wavevectors": 6, "frequency_cm-1": 13, "speed_km_per_s": 1.8, "lifetime_ps": 89, "percent_of_heat": 1.0}], "heat_capacity_weighted_anharmonic_linewidth_percent_of_frequency": 0.61, "cubic_forces_at_classical_thermal_displacements_percent_of_harmonic": 19, "four_phonon_percent_of_heat_carrying_phonons_scattering": 5, "tunnelling_percent_of_conductivity": 1}, "ground_state": {"method": "r²SCAN+rVV10", "program": "dft", "energy_above_hull_meV_per_atom": 50, "magnetic_order": "none"}, "notes_on_the_results": {"notes": ["The conductivity would be 7% higher without four-phonon scattering, and 13% lower in the relaxation-time approximation.", "Our own correction for the longest sound waves, which phono3py's mesh samples poorly, gives 5% of the conductivity.", "By the fitted force constants, the lowest optical mode at Γ is 15 cm⁻¹, moving the atoms mostly perpendicular to c, with 48% of its kinetic energy on W (27% on W1 and 21% on W2), 29% on Te (15% on Te1 and 14% on Te2) and 23% on Se (12% on Se1 and 11% on Se2); and the lowest mode of the waves that double the cell, at A, is 7 cm⁻¹, moving the atoms mostly perpendicular to c, with 50% of its kinetic energy on Te (25% on Te2 and 25% on Te1) and 43% on W (36% on W2). Under 40 cm⁻¹ the fit can be off by tens of cm⁻¹, and can hide a weak instability. A mode can be low because its atoms are heavy, so these shares needn't show which atom is held most loosely.", "In its harmonic spectrum, by frozen waves, a mode at Γ or on the zone's boundary is too soft, beside the calculation's noise, to be sure of its frequency or that it's real.", "The remaining notes are on the crystal's structure and ground state.", "Another structure of this formula, one from Alexandria in space group C2/m, lies 34 meV per atom below the crystal."]}, "run_times": {"this_property": ["Drawing of randomly displaced supercells: 1 s on 4 vCPUs (AMD EPYC).", "r²SCAN+rVV10 single point, 94 runs: from 7 s (36 atoms, 9 k-points) to 64 s (60 atoms, 10 k-points) on 16 vCPUs, summing to 37 min.", "r²SCAN DFPT permittivity and Born charges with their ground state (12 atoms, 144 k-points, further k-points of its own for the field's response): 57 s on 16 vCPUs (Intel Xeon).", "phono3py and FourPhonon, phonon Boltzmann transport with three-phonon scattering and randomly sampled four-phonon processes, after a fit of force constants to given forces (12 atoms, 675 three-phonon q-points): 3.6 min on 16 vCPUs (Intel Xeon).", "Together these used 11 vCPU-hours."]}}